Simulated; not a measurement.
{"formula": "C8H18Cd2Cl4N2O6", "space_group": "P2_1/c", "property": "spin–orbit splittings at the band edges", "method": {"name": "r²SCAN with spin–orbit coupling", "program": "dft", "known_error": "In our tests on 11 semiconductors with no atom heavier than tellurium, r²SCAN's split-off energies were typically 5% under the measured ones (in Carrier and Wei, arXiv:cond-mat/0403409), while its gaps are usually too narrow, and its spin splittings have had only one test against measurement (Sakano et al., arXiv:1205.3005)."}, "notes": ["The bands, and so the gap, were made self-consistent with spin–orbit coupling, with no atom moved.", "The crystal has an inversion, which with time reversal keeps every level twofold, so no band's spins are split.", "The remaining notes are on the crystal's structure and ground state.", "The gap in r²SCAN+rVV10 is typically 20 to 30% too narrow, by our tests."], "structure": {"cell": {"a": 8.583, "b": 14.295, "c": 7.196, "beta": 109.87}, "sites": [["N", "4e", 0.1433, 0.0136, 0.179], ["H", "4e", 0.0138, 0.1359, 0.0557], ["H", "4e", 0.0345, 0.5946, 0.7923], ["H", "4e", 0.0862, 0.5093, 0.279], ["H", "4e", 0.141, 0.099, 0.4182], ["H", "4e", 0.2037, 0.1208, 0.0142], ["H", "4e", 0.2271, 0.5323, 0.65], ["H", "4e", 0.3241, 0.1055, 0.3584], ["H", "4e", 0.3704, 0.5631, 0.4172], ["H", "4e", 0.4769, 0.5682, 0.6445], ["Cd", "4e", 0.3592, 0.7464, 0.0287], ["C", "4e", 0.0058, 0.0399, 0.8194], ["C", "4e", 0.0926, 0.0849, 0.0174], ["C", "4e", 0.2302, 0.0579, 0.3752], ["C", "4e", 0.3163, 0.5167, 0.0275], ["O", "4e", 0.3464, 0.003, 0.706], ["O", "4e", 0.3519, 0.5905, 0.9564], ["O", "4e", 0.3701, 0.5864, 0.5465], ["Cl", "4e", 0.1311, 0.7188, 0.1873], ["Cl", "4e", 0.4133, 0.2445, 0.1342]], "relaxed_in": "r²SCAN+rVV10", "starting_structure": "a measured one from the Crystallography Open Database"}, "values": {"r²SCAN_gap_without_the_coupling_eV": 4.93, "r²SCAN_gap_with_the_coupling_eV": 4.93, "valence_top_at": "Γ", "conduction_bottom_at": "Γ", "valence_spin_splitting_meV": 0, "valence_spin_splitting_coefficient_α_eV_Å": 0, "conduction_spin_splitting_meV": 0, "conduction_spin_splitting_coefficient_α_eV_Å": 0}, "ground_state": {"method": "r²SCAN+rVV10", "program": "dft", "energy_above_hull_meV_per_atom": 119, "magnetic_order": "none"}, "notes_on_the_results": {"notes": ["Without the coupling, neither edge is a threefold level that lies clear of the other bands, so no split-off energy is given."]}, "run_times": {"this_property": ["r²SCAN single point, 2 runs (80 atoms): 11 s (12 k-points) and 12 s (48 k-points) on 16 vCPUs (AMD EPYC).", "r²SCAN single point with band energies, 2 runs (80 atoms, 12 k-points): 14 s (bands at 7 k-points) and 48 s (bands at 80 k-points) on 16 vCPUs (AMD EPYC).", "r²SCAN+SOC single point with band energies (80 atoms, 12 k-points, with a search for the band edges over many further k-points): 25 s on 16 vCPUs (AMD EPYC).", "Together these used 29 vCPU-minutes."]}}